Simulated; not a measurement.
{"formula": "Y4GaGe3", "space_group": "Pmm2", "property": "optical response and colour of a metal", "method": {"name": "r²SCAN", "program": "dft", "known_error": "In our tests on 21 metals, its reflectance near 633 nm missed the measured one by 4 percentage points in the median, but by 19 to 28 in copper, TiN and AuAl₂, and in an earlier test by 38 in VN."}, "notes": ["The spectrum is that of independent particles, without local fields or spin–orbit coupling. The free electrons' damping isn't calculated, but taken as 0.1 eV. The transitions between bands are smeared by 0.1 eV, and their lifetimes, which would smooth peaks and dips, are left out.", "A reflectance is a flat surface's at normal incidence, and the colour is that of its mirror reflection in daylight. They and ε are means over polarisations. The film is free-standing and has that mean ε, and the sunlight is AM1.5G. The sphere is far smaller than the wavelength, and a value for a range is a mean over photon energy. The dip is the lowest clear local minimum from 390 to 750 nm, and its place is only rough.", "The lowest plasmon is taken as the first energy at which ε₁ rises through zero with an ε₂ under 2, or under 5 if that zero is sharp. The strongest peak of energy loss can lie far higher. Over 8 eV ε₁ often grazes zero, so the plasmon can be many eV wide, and another zero could have counted. Its energy hasn't been tested against measurement."], "structure": {"cell": {"a": 3.962, "b": 4.316, "c": 10.753}, "sites": [["Y", "1a", 0, 0, 0], ["Y", "1b", 0, 0.5, 0.4989], ["Y", "1c", 0.5, 0, 0.2765], ["Y", "1d", 0.5, 0.5, 0.777], ["Ga", "1a", 0, 0, 0.7169], ["Ge", "1b", 0, 0.5, 0.2231], ["Ge", "1c", 0.5, 0, 0.5582], ["Ge", "1d", 0.5, 0.5, 0.0551]], "relaxed_in": "r²SCAN", "starting_structure": "a calculated one, made by putting other elements into a structure from the Materials Project or the Crystallography Open Database and relaxing it with the learned potential PET-OMat"}, "values": {"unscreened_plasma_energy_of_free_electrons_eV": 3.48, "least_unscreened_plasma_energy_over_polarisations_eV": 1.89, "polarisation_of_plasmon_and_onset": "along a", "lowest_plasmon_eV": 14.56, "interband_onset_eV": null, "reflectance_percent": {"450 nm": 44, "550 nm": 43, "633 nm": 40, "650 nm": 39}, "permittivity_at_633_nm": {"ε1": 8.5, "ε2": 12}, "dip_in_reflectance": {"wavelength_nm": 740, "reflectance_percent": 37}, "interband_ε2": {"0.5 eV": 26, "0.75 eV": 22, "1 eV": 19, "1.25 eV": 15, "1.5 eV": 11, "2 eV": 12, "3 eV": 14, "5 eV": 9.2}, "colour_CIELAB": {"L*": 71, "a*": -2, "b*": -2, "C*": 3}, "sunlight_absorbed_by_an_opaque_piece_percent": 53, "daylight_through_a_10_nm_film_percent": 31, "width_of_hyperbolic_range_eV": 0.0, "absorption_of_a_small_sphere_in_water_um2_per_um3": {"400 to 700 nm": 13, "700 to 1350 nm": 8.2}, "mean_interband_ε2_from_800_to_2500_nm": 18}, "ground_state": {"method": "r²SCAN", "program": "dft", "energy_above_hull_meV_per_atom": 10, "magnetic_order": "none"}, "notes_on_the_results": {"notes": ["The free electrons' plasma energy is 3.48 eV (5.1 along a, 1.9 along b and 2.6 along c). The plasmon is given for light polarised along a, where the crystal conducts best. That polarisation's ε₁ first rises through zero at 1.40 eV, but with an ε₂ of 11 that is too damped to count as a plasmon. The lowest zero that is sharp, or has little loss, is the plasmon at 14.56 eV.", "Up to 8 eV, the mean ε₂ of the transitions between bands has a local peak of 15 at 2.5 eV. For light polarised along a, the ε₂ of the transitions between bands is already over 1 at 0.3 eV, the lowest energy that is looked at, so no onset is given. A clear window, in which it stays under 1 just above the plasmon, is looked for only where the plasmon lies under 5 eV.", "At 633 nm, depending on the polarisation, it reflects 40% along a, 41% along b and 38% along c, a contrast of 2 points by the unrounded values.", "Between 0.5 and 5 eV, a small sphere of it in water absorbs with its most prominent peak at 1.51 eV, where its cross-section for each volume is 11 μm² per μm³ and ε is 1.2 + 10i for the polarisation that absorbs most. By 5 eV that cross-section has risen further, to 53. The sphere's plasmon needs ε₁ near −3.5 and a small ε₂.", "From 0.37 eV to 1.46 eV, ε₁ is negative for one polarisation and positive for another, and that is the widest of several such stretches. But to count as hyperbolic it has to be larger in size than ε₂ in both, and no such range is 0.05 eV wide. Within that stretch it comes nearest at 0.88 eV, where ε is −19 + 14i along a, 12 + 19i along b and 0.28 + 32i along c."]}, "run_times": {"this_property": ["r²SCAN single point with independent-particle optics (8 atoms, 336 k-points, 168-point k-mesh for the optics, 124 bands, k·p interpolation between the k-points): 93 s on 4 vCPUs (AMD EPYC)."]}}